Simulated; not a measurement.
{"formula": "ThCoSi3", "space_group": "I4mm", "property": "orbital make-up of the electronic states", "method": {"name": "r²SCAN, with Löwdin's projections of the states", "program": "our DFT code", "known_error": "In our tests on 61 crystals, our DFT code and VASP agreed within 0.05 eV on a centre and 1 point on a share nine times in ten, but another choice of orbitals often changes a share by 10 to 60% of itself, and typically moves a centre by 0.1 eV, or by 0.3 for an early metal's d and 0.7 for a metal's p."}, "notes": ["Our DFT code projects the states on free atoms' orbitals, made orthogonal by Löwdin's method, and our own script averages over energy, so counts and shares are approximate.", "A shell's centre is the mean energy of the middle 80% of its filled states, over all its element's atoms, and its marks are the means around their 10% and 90% points. Its count includes its share of the bonds, so a formally empty shell has one too.", "Energies are from the Fermi level, and states are counted down to −12 eV, or −17 for Th 6d and Si 3p. A shell may have gaps between its marks, so its centre is a mean and needn't be a level. Weight in a distant band can pull a mark far out, and the centre too.", "Densities of states are of both spins, and are converged to about 5%, except beside narrow peaks and in dips. Those at the Fermi level are averaged over about 0.1 eV, so beside a steep edge they take in its tail.", "The rest of the states lies in shells that aren't named, such as most elements' outer s, or in no orbital, as between the atoms. Most metals' empty p shells aren't projected on, so their neighbours' counts and shares take in part of that weight.", "The d shell of Th is wide enough to take in part of the neighbours' states, so its weight in the filled states and at the Fermi level can be too high.", "The f shell of Th is empty in the free atom, so its count is mixed in from other states, and its weight in the filled states and at the Fermi level depends much on the projection.", "These states are calculated without spin–orbit coupling, which would split Th 5f and Th 6d."], "structure": {"cell": {"a": 4.158, "c": 9.441}, "sites": [["Th", "2a", 0, 0, 0], ["Co", "2a", 0, 0, 0.3393], ["Si", "2a", 0, 0, 0.5798], ["Si", "4b", 0, 0.5, 0.2409]], "relaxed_in": "r²SCAN", "starting_structure": "a calculated one from the Materials Project"}, "values": {"filled_shells": {"Th 6d": {"electrons_per_atom": 2.9, "centre_eV": -3.97, "lower_mark_eV": -9.1, "upper_mark_eV": -1.1}, "Th 5f": {"electrons_per_atom": 0.7, "centre_eV": -2.1, "lower_mark_eV": -5.9, "upper_mark_eV": -0.3}, "Co 3d": {"electrons_per_atom": 8.0, "centre_eV": -2.31, "lower_mark_eV": -4.1, "upper_mark_eV": -1.1}, "Si 3p": {"electrons_per_atom": 2.6, "centre_eV": -4.08, "lower_mark_eV": -8.6, "upper_mark_eV": -1.3}}, "states_at_the_fermi_level_per_eV_per_atom": 0.31, "mean_states_per_eV_per_atom_in_ranges_from_the_fermi_level": {"−1.5 to 0 eV": 0.42, "−0.3 to 0 eV": 0.33, "0 to 0.3 eV": 0.28, "0 to 1.5 eV": 0.54}, "shares_at_the_fermi_level_percent": {"Si 3p": 28, "Co 3d": 23, "Th 6d": 20, "Th 5f": 16, "the rest": 13}, "states_at_the_fermi_level_per_eV_per_atom_of_its_element": {"Th 6d": 0.3, "Th 5f": 0.24, "Co 3d": 0.35, "Si 3p": 0.15}}, "ground_state": {"method": "r²SCAN", "program": "our DFT code", "energy_above_hull_meV_per_atom": 0, "magnetic_order": "none"}, "notes_on_the_results": {"notes": ["Within 1.5 eV of the Fermi level the density of states, per eV and atom and averaged over about 0.1 eV, is highest (1.06) at the upper end of that range. Within 1.5 eV of the Fermi level it is lowest (0.27) at +0.20 eV."]}, "run_times": {"this_property": ["Our DFT code, r²SCAN single point with density of states (5 atoms, 9×9×9 k-mesh, 17×17×17 k-mesh for the density of states): 21 s on 4 vCPUs (AMD EPYC)."]}}